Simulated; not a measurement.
{"formula": "Sr2SbH", "space_group": "P4/nmm", "property": "phonon spectrum", "method": {"name": "harmonic phonons by finite displacements in r²SCAN+rVV10", "program": "The DFT code for the forces and phonopy 4.13 for the interpolation, with our own scripts for the force constants and sums", "known_error": "In our tests of r²SCAN on insulators without moments, the highest optical frequency at Γ, without any longitudinal shift, was typically 1.3% from the measured one (91 crystals) and the entropy at 298 K 1.2% (62), with nine in ten within about 6 and 4%, but one soft polar mode was 30% too low."}, "notes": ["The force constants are from frozen waves at 8 distinct wavevectors, on a superlattice that is at least 13 Å across.", "The LO–TO splitting is from Born charges and ε∞ found by perturbation theory with r²SCAN.", "The optical frequencies at Γ are without the shift of the longitudinal modes.", "The sums over the modes are given whether or not the crystal survives to each temperature, and leave out anharmonicity and thermal expansion.", "An instability between the calculated wavevectors could be missed, as could a weak one to a uniform strain.", "The Debye temperature is that of a Debye spectrum with the same mean frequency, and can lie far from the usual one, which rests on the sound waves.", "The dispersion's lines are in the reciprocal axes of the conventional cell, and run from Γ up to the wave that doubles the primitive cell. A point with * is interpolated, which is least sure for the lowest branches, and can make a real mode imaginary. At ζ = 0 the longitudinal modes have their shift for that direction.", "The values leave out spin–orbit coupling.", "The remaining notes are on the crystal's structure and ground state.", "The gap in r²SCAN+rVV10 is typically 20 to 30% too narrow, by our tests.", "With spin–orbit coupling a gap in r²SCAN+rVV10 is usually too narrow, so it needn't be nearer the real one than the gap without."], "values": {"has_imaginary_modes": false, "highest_frequency_cm-1": 992, "optical_frequencies_at_gamma_cm-1": [63, 63, 78, 82, 82, 102, 102, 104, 104, 115, 126, 128, 152, 152, 158, 766, 766, 780, 780, 935, 948], "highest_longitudinal_frequency_at_gamma_cm-1": 992, "frequencies_at_zone_boundary_cm-1": {"Z": [35, 35, 45, 45, 75, 78, 87, 89, 89, 97, 97, 106, 106, 124, 151, 151, 158, 163, 767, 767, 779, 779, 941, 991], "M": [63, 63, 79, 79, 84, 84, 87, 87, 89, 89, 108, 108, 112, 112, 128, 128, 176, 176, 781, 781, 843, 843, 924, 924], "A": [66, 66, 79, 79, 81, 81, 88, 88, 94, 94, 100, 100, 118, 118, 124, 124, 176, 176, 782, 782, 838, 838, 935, 935], "X": [71, 71, 78, 78, 84, 84, 92, 92, 98, 98, 113, 113, 122, 122, 141, 141, 145, 145, 774, 774, 829, 829, 931, 931], "R": [71, 71, 81, 81, 81, 81, 91, 91, 105, 105, 116, 116, 122, 122, 128, 128, 149, 149, 774, 774, 830, 830, 940, 940]}, "dispersion_cm-1": {"(ζ, 0, 0)": {"ζ = 0": [0, 0, 0, 63, 63, 78, 82, 83, 102, 104, 104, 115, 126, 128, 137, 152, 152, 158, 766, 780, 780, 835, 935, 948], "ζ = 1/8*": [19, 24, 34, 65, 68, 79, 84, 86, 101, 103, 104, 113, 125, 129, 137, 149, 152, 156, 766, 780, 786, 835, 934, 945], "ζ = 1/4*": [38, 45, 63, 71, 80, 81, 88, 92, 98, 102, 104, 108, 122, 132, 137, 143, 150, 153, 765, 780, 801, 835, 933, 939], "ζ = 3/8*": [56, 64, 78, 78, 85, 88, 89, 90, 95, 102, 108, 110, 118, 134, 136, 140, 146, 149, 768, 778, 817, 834, 931, 933], "ζ = 1/2": [71, 71, 78, 78, 84, 84, 92, 92, 98, 98, 113, 113, 122, 122, 141, 141, 145, 145, 774, 774, 829, 829, 931, 931]}, "(ζ, ζ, 0)": {"ζ = 0": [0, 0, 0, 63, 63, 78, 82, 83, 102, 104, 104, 115, 126, 128, 137, 152, 152, 158, 766, 780, 780, 835, 935, 948], "ζ = 1/8*": [27, 27, 50, 68, 72, 78, 83, 92, 101, 103, 105, 111, 124, 130, 134, 144, 153, 156, 769, 782, 790, 832, 934, 943], "ζ = 1/4": [47, 52, 78, 78, 83, 84, 85, 94, 98, 106, 107, 107, 118, 123, 129, 144, 144, 164, 774, 784, 813, 830, 930, 932], "ζ = 3/8*": [59, 67, 77, 78, 85, 85, 89, 93, 94, 97, 102, 108, 111, 113, 128, 133, 167, 173, 779, 783, 834, 837, 926, 926], "ζ = 1/2": [63, 63, 79, 79, 84, 84, 87, 87, 89, 89, 108, 108, 112, 112, 128, 128, 176, 176, 781, 781, 843, 843, 924, 924]}, "(0, 0, ζ)": {"ζ = 0": [0, 0, 0, 63, 63, 78, 82, 82, 102, 102, 104, 104, 115, 128, 152, 152, 155, 160, 766, 766, 780, 780, 935, 992], "ζ = 1/8*": [10, 10, 22, 61, 61, 78, 83, 83, 101, 101, 105, 105, 114, 126, 152, 152, 156, 160, 766, 766, 780, 780, 936, 992], "ζ = 1/4*": [20, 20, 43, 56, 56, 78, 86, 86, 100, 100, 106, 106, 109, 123, 151, 151, 158, 160, 767, 767, 780, 780, 938, 991], "ζ = 3/8*": [30, 30, 49, 49, 62, 78, 88, 88, 97, 98, 98, 106, 106, 124, 151, 151, 158, 162, 767, 767, 779, 779, 940, 991], "ζ = 1/2": [35, 35, 45, 45, 75, 78, 87, 89, 89, 97, 97, 106, 106, 124, 151, 151, 158, 163, 767, 767, 779, 779, 941, 991]}}, "density_of_states": {"bin_width_cm-1": 50, "percent_of_modes": [2, 37, 29, 7, 0, 0, 0, 0, 0, 0, 0, 0, 0, 0, 0, 9, 7, 0, 8, 1]}, "mean_frequency_cm-1": 288, "mean_frequency_by_element_cm-1": {"Sr": 108, "Sb": 93, "H": 843}, "debye_temperature_of_the_mean_frequency_K": 553, "widest_gap_cm-1": 589, "branch_groups": [{"branches": 18, "range_cm-1": [0, 176], "kinetic_energy_percent": {"Sr": 67, "Sb": 33}}, {"branches": 4, "range_cm-1": [765, 843], "kinetic_energy_percent": {"H": 100}}, {"branches": 2, "range_cm-1": [924, 992], "kinetic_energy_percent": {"H": 100}}], "zero_point_energy_meV_per_atom": 53.6, "vibrational_free_energy_meV_per_atom": {"50 K": 53, "100 K": 48, "200 K": 26, "298 K": -4, "600 K": -135, "1000 K": -364}, "vibrational_entropy_J_per_K_mol_atoms": {"50 K": 5.1, "100 K": 14.1, "200 K": 25.9, "298 K": 33.6, "600 K": 48.8, "1000 K": 60.9}, "isochoric_heat_capacity_J_per_K_mol_atoms": {"50 K": 9.7, "100 K": 15.5, "200 K": 18.4, "298 K": 20.1, "600 K": 23.1, "1000 K": 24.2}, "isochoric_specific_heat_at_298_K_J_per_g_K": 0.27, "mean_on_site_force_constant_N_per_m": {"Sr": 69, "Sb": 68, "H": 43}, "rms_displacement_along_one_axis_at_298_K_Å": {"Sr": 0.104, "Sb": 0.096, "H": 0.156}, "rms_displacement_along_one_axis_at_0_K_Å": {"Sr": 0.045, "Sb": 0.04, "H": 0.143}, "rms_displacement_by_axis_at_298_K_Å": {"Sr": {"c": 0.102, "perpendicular to c": 0.105}, "Sb": {"c": 0.09, "perpendicular to c": 0.099}, "H": {"c": 0.149, "perpendicular to c": 0.16}}}, "structure": {"origin_choice": 2, "cell": {"a": 4.845, "c": 9.138}, "sites": [["Sr", "2a", 0.75, 0.25, 0], ["Sr", "2c", 0.25, 0.25, 0.3547], ["Sb", "2c", 0.25, 0.25, 0.7248], ["H", "2c", 0.25, 0.25, 0.0858]], "relaxed_in": "r²SCAN+rVV10", "starting_structure": "a calculated one, made by putting other elements into a structure from the Materials Project or the Crystallography Open Database and relaxing it with the learned potential PET-OMat"}, "ground_state": {"method": "r²SCAN+rVV10", "program": "dft", "energy_above_hull_meV_per_atom": 0, "magnetic_order": "none"}, "notes_on_the_results": {"notes": ["The zone's boundary is listed only where a wave doubles the cell. The softest mode there has 57% of its kinetic energy on Sr and 43% on Sb, and moves the atoms mostly perpendicular to c."]}, "run_times": {"this_property": ["r²SCAN+rVV10 single point (8 atoms, 128 k-points): 15 s on 4 vCPUs (Intel Xeon).", "r²SCAN+rVV10 single point, 32 runs: from 5 s (8 atoms, 128 k-points) to 47 s (32 atoms, 32 k-points) on 16 vCPUs, summing to 10 min.", "r²SCAN DFPT permittivity and Born charges with their ground state (8 atoms, 64 k-points, further k-points of its own for the field's response): 77 s on 4 vCPUs (Intel Xeon).", "phonopy, phonon spectrum and thermal properties from given force constants (8 atoms): 2 s on 4 vCPUs (AMD EPYC).", "phonopy, phonon density of states from given force constants (8 atoms): 2 s on 4 vCPUs (AMD EPYC).", "phonopy, phonon dispersion from given force constants (8 atoms): 2 s on 4 vCPUs (AMD EPYC).", "Together these used 2.8 vCPU-hours."]}}